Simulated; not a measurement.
{"formula": "Y2Si2O7", "space_group": "P2_1/m", "property": "surface energy and band edges", "of": {"face": "(0 0 1)", "termination": "2 O, with Si at 0.69 Å beneath it as cut"}, "method": {"name": "r²SCAN on a slab, with HSE06 for the band edges that are marked so", "program": "dft", "known_error": "In our tests on ten faces, ionisation energies were on average 0.4 eV off in HSE06 and 0.8 in r²SCAN, and up to 1.1 and 1.7 too low (MgO), and seven faces' affinities 0.3 and 0.4 eV off on average, and up to 0.9 and 1.2; the surface energy is untested."}, "notes": ["The band edges are the crystal's own, and leave out the face's states in the gap.", "The cut breaks 9.8 Y–O (2.21 Å) bonds per nm², for the two new faces together.", "The slab is bare and stoichiometric. A learned potential (PET-OMat) chose its cut and starting positions, from which r²SCAN relaxed it, with its middle held. A reconstruction may have been missed.", "The remaining notes are on the crystal's structure and ground state.", "A real form can lie above another if it is made at high pressure or temperature. DFT can also misrank two forms, as r²SCAN puts rutile above anatase, and hcp Co above bcc.", "The gap in r²SCAN is typically 20 to 30% too narrow, by our tests."], "caution": "The crystal's structure or ground state is in some doubt; see the notes after the results.", "values": {"surface_energy_J_per_m2": 1.08, "ionisation_energy_eV": 8.43, "electron_affinity_eV": 2.44, "ionisation_energy_hse06_eV": 9.25, "electron_affinity_hse06_eV": 2.18, "gap_at_face_eV": 4.87, "filled_surface_states_above_valence_top_eV": 0.91, "empty_surface_states_below_conduction_bottom_eV": 0.21, "tensile_surface_stress_averaged_over_directions_N_per_m": 1.2, "outer_atoms_move_out_from_slab_middle_A": {"O": -0.15}}, "structure": {"cell": {"a": 5.039, "b": 8.074, "c": 7.342, "beta": 108.82}, "sites": [["Y", "4f", 0.2296, 0.0079, 0.2521], ["Si", "2e", 0.1532, 0.25, 0.5732], ["Si", "2e", 0.7131, 0.25, 0.1326], ["O", "2e", 0.4279, 0.25, 0.1856], ["O", "2e", 0.9288, 0.25, 0.6872], ["O", "2e", 0.9897, 0.25, 0.3354], ["O", "4f", 0.2173, 0.5847, 0.9663], ["O", "4f", 0.3305, 0.0805, 0.5934]], "relaxed_in": "r²SCAN", "starting_structure": "a calculated one from the Materials Project", "slab": {"atoms": 66, "thickness_A": 20.8, "surface_cell": {"a": 5.04, "b": 8.07, "gamma": 90.0}}}, "ground_state": {"method": "r²SCAN", "program": "dft", "energy_above_hull_meV_per_atom": 6, "magnetic_order": "none"}, "notes_on_the_results": {"notes": ["The remaining notes are on the crystal's structure and ground state.", "The crystal lies 6 meV per atom above another structure of this formula, a measured one (COD 2013549) in space group C2/m."]}, "run_times": {"this_property": ["The learned potential PET-OMat, first guess at the structure, which DFT may not use (22 atoms): 11 s on 4 vCPUs (AMD EPYC).", "The learned potential PET-OMat, screening and relaxations of candidate slabs, 4 runs: from 8 s (at most 128 atoms) to 10 min (at most 128 atoms, 14 faces) on 16 vCPUs, summing to 17 min.", "r²SCAN relaxation in a fixed cell, 8 runs (cell with vacuum): from 24 s (44 atoms, 8 k-points, 6 steps) to 1.8 min (198 atoms, 2 k-points, 7 steps) on 16 vCPUs (AMD EPYC), summing to 6.7 min.", "r²SCAN single point, 11 runs (cell with vacuum): from 10 s (44 atoms, 6 k-points) to 1.7 min (198 atoms, 6 k-points) on 16 vCPUs (AMD EPYC), summing to 7.1 min.", "r²SCAN single point, 4 runs: from 13 s (22 atoms, 40 k-points) to 24 s (44 atoms, 6 k-points, cell with vacuum) on 4 vCPUs (AMD EPYC), summing to 66 s.", "r²SCAN single point with band energies, 4 runs (cell with vacuum): from 36 s (66 atoms, 12 k-points, bands at 22 k-points) to 3.6 min (198 atoms, 6 k-points, bands at 10 k-points) on 16 vCPUs (AMD EPYC), summing to 8.0 min.", "r²SCAN single point with band energies, 2 runs (22 atoms, bands at 1 k-point): 8 s (36 k-points) and 12 s (24 k-points) on 4 vCPUs (AMD EPYC).", "HSE06 single point with band energies (22 atoms, 24 k-points, bands at 1 k-point): 21 s on 16 vCPUs (AMD EPYC).", "HSE06 single point, 2 runs (44 atoms, 6 k-points, cell with vacuum): 3.8 to 10 min each on 16 vCPUs (AMD EPYC).", "HSE06 single point, 2 runs (132 atoms, 2 k-points, cell with vacuum): 32 to 36 min each on 32 vCPUs (Intel Xeon).", "Together these used 51 vCPU-hours.", "These runs were for 4 cuts of its faces together."]}}